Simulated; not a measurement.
{"formula": "NaP15", "space_group": "P-1", "property": "effective masses", "method": {"name": "r²SCAN+rVV10 without spin–orbit coupling or phonons, as the bare bands' conductivity masses, averaged over each edge's carriers at 300 K", "program": "The DFT code and BoltzTraP2 26.3.1", "known_error": "In our tests against HSE06 with spin–orbit coupling, r²SCAN's mean masses were 8% off for the electrons of 12 semiconductors and 13% off for the holes of nine, which were mostly too light."}, "notes": ["A carrier's mass is the harmonic mean over directions.", "The distance to the next band is the least at one k-point, among the states within 0.1 eV of the edge.", "Coordinates of k are in the reciprocal axes of the conventional cell.", "The remaining notes are on the crystal's structure and ground state.", "The gap in r²SCAN+rVV10 is typically 20 to 30% too narrow, by our tests."], "values": {"electron_mass_mₑ": 1.0, "electron_masses_by_direction_mₑ": {"at 16° from [110]": 0.56, "at 9° from [10−1]": 1.4, "at 20° from [1−11]": 2.5}, "electron_mass_within_layers_mₑ": 0.92, "electron_density_of_states_mass_mₑ": 1.9, "effective_density_of_conduction_states_at_300_K_per_cm3": 6.7e+19, "conduction_bottom_at": "near k = (0.49, −0.44, 0.32)", "distance_to_the_next_conduction_band_eV": 0.04, "hole_mass_mₑ": 2.3, "hole_masses_by_direction_mₑ": {"at 9° from [110]": 1.5, "at 6° from [1−1−1]": 2.0, "at 16° from [1−11]": 8.8}, "hole_mass_within_layers_mₑ": 2.0, "hole_density_of_states_mass_mₑ": 5.1, "effective_density_of_valence_states_at_300_K_per_cm3": 2.9e+20, "valence_top_at": "near k = (0, 0.3, 0.37)", "distance_to_the_next_valence_band_eV": 0.02}, "structure": {"cell": {"a": 6.965, "b": 9.101, "c": 11.546, "alpha": 92.58, "beta": 100.03, "gamma": 106.96}, "sites": [["Na", "2i", 0.2109, 0.2113, 0.4985], ["P", "2i", 0.0122, 0.3392, 0.9037], ["P", "2i", 0.0221, 0.4446, 0.3361], ["P", "2i", 0.0193, 0.9013, 0.1614], ["P", "2i", 0.1073, 0.9133, 0.3515], ["P", "2i", 0.1054, 0.758, 0.7959], ["P", "2i", 0.2147, 0.5945, 0.2312], ["P", "2i", 0.2582, 0.4796, 0.6703], ["P", "2i", 0.2859, 0.8635, 0.6662], ["P", "2i", 0.3074, 0.9883, 0.0942], ["P", "2i", 0.3119, 0.4533, 0.8631], ["P", "2i", 0.3382, 0.6885, 0.9326], ["P", "2i", 0.3487, 0.8082, 0.3556], ["P", "2i", 0.3765, 0.2377, 0.1354], ["P", "2i", 0.4656, 0.0804, 0.7726], ["P", "2i", 0.4937, 0.7152, 0.6716]], "relaxed_in": "r²SCAN+rVV10", "starting_structure": "a calculated one from the Materials Project"}, "ground_state": {"method": "r²SCAN+rVV10", "program": "dft", "energy_above_hull_meV_per_atom": 0, "magnetic_order": "none"}, "run_times": {"this_property": ["r²SCAN+rVV10 single point with band energies, 7 runs (32 atoms, 18 k-points): from 7 s (bands at 2 k-points) to 54 s (bands at 320 k-points) on 16 vCPUs (AMD EPYC), summing to 4.1 min.", "BoltzTraP2, band interpolation and Boltzmann transport (32 atoms, 10 bands, 620 irreducible k-points): 24 s on 4 vCPUs (AMD EPYC).", "Together these used 68 vCPU-minutes."]}}